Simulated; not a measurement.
{"film": "amorphous Ga–Zn oxide (Ga:Zn = 5:1)", "defect": "an oxygen vacancy", "method": "Plane-wave PAW DFT in VASP 6.6.1, with the potentials In_d, Ga_d_GW, Zn, O and H, at 450 eV, in a periodic amorphous cell of about 72 metal atoms, made self-consistent at the one k-point (¼, ¼, ¼). Each run begins with a rough one in PBEsol, which in a charged cell gives a BRMIX warning, as it starts from neutral atoms. Every run is a single point at a structure that r²SCAN relaxed in our DFT code, in a cell that a learned potential had quenched. A defect's structure is a minimum from a search about one site. It needn't be the lowest there, nor its charge the stable one. The cell has one defect for about 100 O, and a uniform background cancels any charge. Its O are matched to the perfect film's by the least movement, which also names any vacant site, and a distance from the defect is from the nearest of that site and its H. r²SCAN and LAK are meta-GGAs, and HSE06 is a screened hybrid. A quadrupole coupling, as NMR sees it, is C_Q = eQV_zz/h, where V_zz is the largest principal value in size of the electric field gradient at the nucleus, with the atoms at rest and no spin. η is that tensor's asymmetry, from 0 to 1, and near 1 the sign of C_Q means little. Q is 2.85783 for ²H, −25.58 for ¹⁷O, 772 for ¹¹⁵In, 107 for ⁷¹Ga and 122 for ⁶⁷Zn, in mb (Pyykkö, Mol. Phys. 116, 1328, 2018), the last good to 8%. The cores are frozen, so their polarisation is left out. The atoms described are any H, any hydroxyl's O, the nearest metal to any H on metal and, where electrons are trapped, the nearby metal or pair of metals whose spheres gain most s electrons in r²SCAN. Beside an H, those must also match the metals that hold the electrons in our DFT code. If that leaves no O or no metal, the most changed one is added, which is that within 4 Å whose 1s level the defect moves most, up or down. In, Ga and Zn count as bonded to O within 2.65, 2.35 and 2.5 Å, and to H within 2.45, 2.2 and 2.25, and H to O within 1.3.", "film's_making": "The film is modelled by 8 cubic, periodic and stoichiometric cells of 174 atoms, with no surface and no hydrogen of their own. A learned potential cooled each from a melt, at 10 K/ps from 1,900 to 700 K, at no pressure. r²SCAN relaxed the cells to zero pressure, though a cube keeps a shear stress of about 1 GPa, and aged them: it put a vacancy (neutral, and +2) or a proton at each O, or a hydride beside each metal atom, relaxed, undid that and relaxed again, and kept any form that was over 0.04 eV lower with no O–O or metal–metal bond. A wider search can still find lower ones. A sputtered or ALD film isn't made so, and its structure may differ.", "known_errors": "Against PySCF's r²SCAN with all electrons in 11 small molecules, the gradients at In, Ga and Zn were on average 10 to 12% too small with the usual potentials, and 2 to 4% with semicore ones, which free the next s and p shells. With either they were about 4% too small at O, and 3% too large at H. In four cells of amorphous InGaZnO₄, semicore potentials raised In's by 10%, Ga's by 9% and Zn's by 4%. No value here is corrected for that. In five defects' cells with the usual potentials, a cutoff of 600 eV or four k-points moved an element's in r²SCAN by under 1% on average. No larger cell was tried, and no second code has repeated a film.", "lab_check": "Against seven measured couplings of Zn, Ga and O in crystalline oxides and hydroxides, r²SCAN's median miss was 20%, which misses our bar of 15%, LAK's 20% and HSE06's 18%. r²SCAN's were 20 to 26% too small at three Ga, 43% at the one Zn, and up to 17% too large at three O. With semicore potentials, which we tried afterwards, its median miss was 18%. We found none at In or H, or in a film.", "series": "Quadrupole couplings: oxygen vacancies in amorphous Ga–Zn oxide (Ga:Zn = 5:1)", "cell": {"name": "cell 2, site 115", "atoms_with_no_defect": "Ga60 Zn12 O102", "side_Å": 12.89, "film's_density_g/cm³": 5.2}, "charge": "+2", "metals_about_the_vacant_site_in_the_perfect_film": "Ga3", "atoms_within_4_Å_of_the_defect_or_described_below,_by_their_numbers_in_this_cell,_xyz_in_Å": "the vacant site: 0.00 0.00 0.00; O 163: -1.84 -0.69 0.58; O 78: 1.91 0.57 0.78; Ga 40: 0.52 1.16 1.88; Ga 48: 2.09 -0.92 -0.33; Ga 19: -1.88 -1.30 -1.17; O 79: 1.69 -0.36 -2.01; O 133: -1.58 2.28 -0.15; Ga 38: -2.45 1.09 0.95; O 161: 1.66 -2.21 0.86; O 92: -1.93 0.29 -2.18; O 72: -1.29 1.43 2.32; O 106: -0.63 -2.20 -2.17; O 83: 0.48 -0.09 3.24; O 75: 1.89 2.60 -1.38; Ga 21: -2.08 -2.28 1.65; O 100: 0.91 2.96 1.64; Ga 42: -2.10 2.13 -1.89; Zn 68: 2.56 2.47 0.38; Zn 62: 1.82 -1.32 2.80; Ga 29: 2.55 1.21 -2.38; O 101: -1.97 -3.15 -0.26; Zn 66: 0.73 -1.63 -3.41", "nuclei": [{"nucleus": "¹⁷O of atom 79", "is": "the most changed O within 4 Å", "neighbours_(and_how_many_O_each_metal_has)": "Ga at 1.82 Å (4 O), Ga at 1.83 Å (4 O), Zn at 2.11 Å (5 O)", "from_the_defect_Å": 2.65, "in_the_perfect_film": "Ga at 1.84 Å (4 O), Ga at 1.86 Å (4 O), Ga at 2.16 Å (5 O), Zn at 2.29 Å (5 O)", "moved_from_there_Å": 0.65, "in_the_perfect_film_in_r²SCAN": {"C_Q_MHz": 3.56, "η": 0.9}, "C_Q_MHz": {"r²SCAN": 5.35, "LAK": 4.99, "HSE06": 5.53}, "η": {"r²SCAN": 0.65, "LAK": 0.7, "HSE06": 0.64}}, {"nucleus": "⁷¹Ga of atom 19", "is": "the most changed metal within 4 Å", "neighbours": "O at 1.84, 1.86, 1.89, 1.96 and 2.06 Å; nearest metal Ga at 2.84 Å", "from_the_defect_Å": 2.56, "in_the_perfect_film": "O at 1.85, 1.87, 1.89 and 1.97 Å; nearest metal Ga at 3.03 Å", "moved_from_there_Å": 0.61, "in_the_perfect_film_in_r²SCAN": {"C_Q_MHz": -24.0, "η": 0.72}, "C_Q_MHz": {"r²SCAN": 21.5, "LAK": 21.5, "HSE06": 22.4}, "η": {"r²SCAN": 0.81, "LAK": 0.81, "HSE06": 0.81}}], "other_atoms_within_4_Å": {"columns": "the atom (and its neighbours), its distance from the defect in Å, C_Q in MHz in the perfect film in r²SCAN, the same here in r²SCAN, LAK and HSE06, and η here in r²SCAN", "rows": ["O 163 (Ga3, was Ga4) 2.05 2.76 4.22 3.88 4.44 0.47", "O 78 (Ga2Zn) 2.14 2.95 4.85 4.59 5.00 0.80", "Ga 40 (4 O) 2.27 14.2 40.0 40.0 41.4 0.20", "Ga 48 (4 O) 2.31 -16.9 -30.7 -30.6 -31.9 0.84", "O 133 (Ga2Zn) 2.77 5.04 5.26 4.88 5.46 0.18", "Ga 38 (4 O, was 5 O) 2.84 -24.2 18.2 18.3 18.6 0.68", "O 161 (Ga2Zn) 2.90 -4.21 -3.67 -3.42 -3.84 0.74", "O 92 (Ga3) 2.93 5.59 6.39 5.94 6.58 0.32", "O 72 (Ga3, was Ga4) 3.02 2.72 3.35 3.22 3.43 0.58", "O 106 (Ga2Zn) 3.15 5.00 4.27 3.85 4.52 0.73", "O 83 (Ga2Zn) 3.28 5.41 4.90 4.57 5.07 0.20", "O 75 (Ga2Zn) 3.50 5.53 5.81 5.45 6.00 0.13", "Ga 21 (5 O) 3.50 -18.7 -12.4 -12.4 -12.8 0.62", "O 100 (Ga2Zn2) 3.51 -4.60 3.70 3.60 3.74 0.40", "Ga 42 (4 O) 3.54 -14.8 -16.0 -15.9 -16.8 0.43", "Zn 68 (4 O) 3.57 -24.8 -30.4 -30.5 -31.8 0.80", "Zn 62 (4 O) 3.59 40.3 36.5 37.0 36.9 0.91", "Ga 29 (4 O) 3.69 9.5 7.7 7.7 8.1 0.70", "O 101 (Ga3Zn, was Ga3) 3.72 4.98 -3.15 -3.04 -3.23 0.55", "Zn 66 (5 O) 3.85 -23.9 -14.2 -14.5 -14.9 0.36"]}, "run_times": ["r²SCAN ground state, with core levels and field gradients, in VASP, 2 runs (173 to 174 atoms): 493 to 566 s each on 16 vCPUs (Intel Xeon).", "LAK ground state, with core levels and field gradients, in VASP (173 atoms): 720 s on 16 vCPUs (AMD EPYC).", "HSE06 ground state, with core levels and field gradients, in VASP (173 atoms): 4,105 s on 16 vCPUs (AMD EPYC)."]}